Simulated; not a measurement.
{"material": "amorphous Ti₅₁Nb₃₂Ta₁₇ oxide", "family": "optical oxide films and glasses", "design": {"base": "Ti", "second": "Ta", "second_percent": 17, "third": "Nb", "third_percent": 32, "fourth": null, "fourth_percent": 0}, "nominal_atomic_percent": {"Nb": 9.86, "O": 69.18, "Ta": 5.24, "Ti": 15.72}, "method": "One cell of this glass, which learned potentials quenched from the melt and DFT then relaxed. One cell's values scatter about the glass's. Springs kept the hot anions from pairing. So fast a quench leaves more disorder than a real glass has, and the composition may really crystallise or unmix. VASP then calculated the cells in r²SCAN+rVV10 at one k-point, without spin. A cell counts as relaxed if no force is over 0.15 eV/Å. A learned potential proposes how the ions follow a strain or a field, and directions in which it slides are pinned. That can leave one cell's modulus a fifth too high. The moduli are Voigt's averages, an upper bound. Neighbours are counted within 1.32 times the cation's usual distance to its three nearest anions, and their means are over the cations. The mean bond length averages each kind of bond's median. The formation energy is from the elements' crystals and molecules, whose runs had their own cutoff and k-meshes, with no correction. The electrons' responses are plain r²SCAN's. The spectrum is of independent electrons on a finer mesh, with the empty bands raised by HSE06's shift. Tauc's line is fitted where α is 30,000 to 200,000 per cm, and no gap is given where it ends well below the cells' lowest transitions. The index is at 633 nm, from ε∞ in a finite field, with that spectrum's dispersion.", "check_against_measurements": {"summary": "Against measurements on dense films and bulk glasses of oxides and oxynitrides, this method's mean error, and its root-mean-square error in a change, were: density 1% low and 5% (45 cases); Young's modulus 18% low and 21% (29 cases); index 1% high and 3% (34 cases); dielectric constant κ 3% low and 37% (76 cases); Tauc gap 13% low and 23% (31 cases, and 1 with no value). Over amorphous materials of all sorts, they were 1% high and 2% for 50 bond lengths, and 1% high and 13% for 53 coordination numbers. No formation energy or thermal conductivity was compared.", "properties": {"density": {"bar": "met", "least_change_taken_as_resolved": "12%"}, "Young's modulus": {"bar": "missed, with an error in a change of 21% (23% among films), against a bar of 11% and 64% for predicting no change", "least_change_taken_as_resolved": "26%"}, "refractive index": {"bar": "missed, with an error in a change of 4.1% among films, against a bar of 3.5% and 19% for predicting no change", "least_change_taken_as_resolved": "7%"}, "dielectric constant κ": {"bar": "missed, with an error in a change of 37% (45% among films), against a bar of 15% and 90% for predicting no change", "least_change_taken_as_resolved": "57%"}, "Tauc gap": {"bar": "missed, with an error in a change of 23%, against a bar of 9% and 39% for predicting no change", "least_change_taken_as_resolved": "26%"}, "mean bond length": {"bar": "missed, with an error in a change of 2.7% among films, against a bar of 2% and 22% for predicting no change", "least_change_taken_as_resolved": "4%"}, "mean coordination number": {"bar": "missed, with an error in a change of 13% (15% among films), against a bar of 10% and 69% for predicting no change", "least_change_taken_as_resolved": "17%"}}}, "atoms_in_the_cell": {"Nb": 10, "O": 72, "Ta": 6, "Ti": 16}, "density_g_per_cm3": 4.766, "youngs_modulus_gpa": 98.968, "mean_coordination": 5.719, "mean_bond_length_angstrom": 1.953, "formation_energy_ev_per_atom": -3.079, "bulk_modulus_gpa": 81.728, "shear_modulus_gpa": 38.118, "failures": [], "structure_from_the_learned_potential": {"cubic_cell_side_angstrom": 11.102, "positions_angstrom": {"Nb": [[9.094, 9.831, 9.198], [5.547, 9.756, 10.879], [9.9, 1.929, 10.744], [10.974, 5.619, 3.86], [2.48, 4.911, 7.003], [1.188, 2.294, 4.805], [3.299, 6.602, 4.253], [10.422, 5.832, 10.228], [4.454, 3.158, 8.677], [8.221, 4.4, 1.863]], "O": [[10.088, 0.194, 10.239], [2.592, 3.685, 1.323], [6.261, 0.864, 2.998], [10.336, 2.914, 9.229], [4.645, 3.383, 3.216], [4.887, 5.762, 0.395], [2.416, 6.805, 7.525], [9.946, 9.748, 5.158], [2.029, 0.556, 6.021], [3.781, 7.818, 5.579], [8.081, 7.326, 5.448], [4.745, 1.988, 1.286], [9.211, 4.909, 6.183], [4.2, 4.902, 8.001], [2.379, 1.87, 3.424], [2.271, 8.759, 9.01], [6.465, 8.491, 0.998], [1.569, 9.817, 0.55], [3.77, 9.885, 7.471], [10.712, 9.506, 8.405], [4.798, 10.133, 5.0], [2.447, 7.73, 3.008], [4.082, 8.476, 1.099], [10.645, 7.206, 6.84], [3.713, 10.819, 2.449], [0.154, 2.222, 0.946], [9.494, 4.13, 0.528], [8.343, 0.265, 8.276], [1.332, 9.936, 3.456], [9.736, 6.655, 0.689], [6.312, 0.069, 0.516], [0.195, 7.214, 9.514], [0.643, 4.826, 7.322], [0.847, 4.763, 10.599], [4.739, 1.55, 4.908], [7.426, 6.908, 10.292], [8.439, 8.186, 8.155], [8.315, 3.079, 7.535], [11.023, 0.944, 4.63], [2.37, 3.385, 8.482], [0.136, 3.707, 4.343], [1.329, 9.099, 6.364], [5.739, 8.114, 6.983], [3.901, 10.581, 10.317], [8.081, 2.67, 2.504], [4.835, 7.749, 9.274], [8.084, 1.813, 0.051], [5.818, 3.214, 6.841], [1.487, 0.634, 9.052], [5.89, 0.287, 6.818], [0.656, 5.404, 2.236], [3.741, 1.505, 7.754], [4.101, 5.678, 2.631], [10.523, 7.385, 4.084], [7.155, 6.178, 1.849], [9.501, 5.385, 8.658], [8.626, 8.508, 2.547], [2.515, 3.197, 5.947], [5.346, 7.507, 3.654], [1.683, 5.833, 4.947], [6.639, 4.421, 4.808], [9.223, 5.108, 3.297], [6.063, 2.036, 9.038], [6.745, 9.468, 9.478], [7.113, 5.892, 7.567], [8.986, 9.086, 10.895], [4.296, 3.517, 10.433], [4.056, 5.12, 5.437], [0.183, 2.348, 6.856], [7.686, 1.422, 5.581], [7.225, 9.645, 4.684], [6.441, 3.743, 1.082]], "Ta": [[6.46, 0.295, 4.792], [4.448, 4.076, 1.27], [5.392, 7.001, 1.725], [0.62, 10.302, 5.101], [7.161, 1.519, 7.604], [2.605, 9.4, 2.035]], "Ti": [[8.95, 6.739, 7.009], [5.053, 3.619, 5.032], [2.18, 10.268, 9.941], [6.748, 1.824, 1.353], [7.381, 4.44, 6.511], [0.869, 3.925, 1.068], [0.797, 8.094, 7.839], [8.322, 7.787, 0.891], [10.205, 3.793, 7.547], [5.686, 8.497, 5.216], [8.959, 8.462, 4.308], [4.162, 1.464, 2.978], [3.965, 0.158, 6.445], [1.769, 1.791, 7.727], [6.691, 7.473, 8.834], [3.896, 8.071, 7.753]]}}, "structure_relaxed_by_dft": {"cubic_cell_side_angstrom": 11.107, "positions_angstrom": {"Nb": [[9.172, 9.897, 9.305], [5.584, 9.72, 10.819], [9.734, 2.053, 10.74], [10.75, 5.474, 4.02], [2.513, 4.915, 7.005], [1.231, 2.26, 4.875], [3.278, 6.6, 4.317], [9.971, 5.969, 10.215], [4.54, 3.17, 8.653], [8.153, 4.532, 1.658]], "O": [[9.989, 0.235, 10.364], [2.579, 3.747, 1.083], [6.246, 0.954, 2.971], [10.307, 2.825, 9.161], [4.612, 3.403, 3.205], [4.826, 5.825, 0.399], [2.446, 6.806, 7.593], [9.954, 9.712, 5.245], [2.087, 0.527, 6.031], [3.871, 7.771, 5.658], [7.924, 7.425, 5.426], [4.687, 2.009, 1.258], [9.268, 5.005, 5.998], [4.247, 4.921, 7.963], [2.339, 1.954, 3.39], [2.279, 8.699, 9.101], [6.501, 8.362, 0.83], [1.599, 9.871, 0.599], [3.801, 9.837, 7.514], [10.756, 9.542, 8.468], [4.862, 10.071, 5.063], [2.513, 7.741, 3.01], [4.142, 8.587, 1.122], [10.693, 7.191, 6.876], [3.707, 10.827, 2.597], [11.018, 2.471, 0.981], [9.037, 4.121, 0.062], [8.408, 0.259, 8.233], [1.303, 9.888, 3.518], [9.505, 6.363, 1.022], [6.269, 11.102, 0.575], [11.047, 7.25, 9.546], [0.687, 4.788, 7.32], [0.428, 4.946, 10.698], [4.704, 1.519, 4.892], [7.84, 6.725, 10.152], [8.484, 8.189, 8.084], [8.4, 3.087, 7.351], [11.053, 0.916, 4.688], [2.433, 3.391, 8.521], [0.117, 3.678, 4.616], [1.328, 9.09, 6.459], [5.806, 8.061, 7.063], [3.955, 10.569, 10.254], [8.149, 2.699, 2.224], [4.991, 7.824, 9.354], [7.895, 1.765, 10.954], [5.872, 3.233, 6.79], [1.529, 0.61, 9.115], [5.93, 0.295, 6.794], [0.626, 5.269, 2.458], [3.805, 1.476, 7.769], [4.072, 5.679, 2.654], [10.352, 7.273, 4.185], [7.077, 6.229, 1.882], [9.526, 5.297, 8.502], [8.677, 8.666, 2.54], [2.612, 3.183, 5.966], [5.376, 7.539, 3.67], [1.711, 5.864, 5.032], [6.644, 4.411, 4.737], [9.161, 4.921, 3.252], [6.147, 2.049, 8.954], [6.942, 9.451, 9.511], [7.191, 5.882, 7.518], [9.159, 8.899, 10.906], [4.444, 3.547, 10.394], [4.105, 5.116, 5.422], [0.296, 2.286, 6.916], [7.696, 1.406, 5.507], [7.241, 9.678, 4.607], [6.388, 3.804, 1.07]], "Ta": [[6.433, 0.3, 4.735], [4.414, 4.117, 1.276], [5.3, 7.055, 1.747], [0.632, 10.284, 5.182], [7.242, 1.51, 7.525], [2.604, 9.435, 2.106]], "Ti": [[8.982, 6.776, 6.923], [5.05, 3.604, 5.032], [2.216, 10.251, 9.984], [6.727, 1.862, 1.281], [7.444, 4.461, 6.395], [0.837, 4.06, 1.069], [0.808, 8.062, 7.942], [8.338, 7.794, 1.008], [10.256, 3.768, 7.524], [5.82, 8.424, 5.259], [8.933, 8.52, 4.323], [4.124, 1.508, 2.957], [4.012, 0.113, 6.463], [1.855, 1.779, 7.8], [6.842, 7.481, 8.824], [3.958, 8.042, 7.814]]}}, "run_times": ["melt and quench on the learned potential PET-MAD-S 1.6 (with VASP's single points, to correct its pressure), 5 runs (97 to 104 atoms): 7,329 to 8,169 s each on 4 vCPUs (AMD EPYC).", "r²SCAN+rVV10 relaxation in VASP, 6 runs (97 to 104 atoms): 628 to 4,035 s each on 16 vCPUs (AMD EPYC, Intel Xeon).", "r²SCAN response to a field in VASP, 4 runs (97 to 104 atoms): 1,615 to 4,540 s each on 16 vCPUs (AMD EPYC, Intel Xeon).", "r²SCAN+rVV10 force constants in VASP, 4 runs (97 to 104 atoms): 649 to 1,058 s each on 16 vCPUs (AMD EPYC, Intel Xeon).", "r²SCAN+rVV10 elastic constants in VASP, 6 runs (97 to 104 atoms): 1,114 to 1,843 s each on 16 vCPUs (AMD EPYC, Intel Xeon).", "HSE06 levels in VASP, 4 runs (97 to 104 atoms): 209 to 495 s each on 16 vCPUs (AMD EPYC).", "r²SCAN optical spectrum in VASP, 4 runs (97 to 104 atoms): 534 to 1,322 s each on 16 vCPUs (AMD EPYC, Intel Xeon).", "melt and quench on the learned potential PET-MAD-S 1.6 (97 atoms): 7,587 s on 4 vCPUs (AMD EPYC).", "r²SCAN response to a field in VASP (again, by damped steps, as the Born charges had missed their sum rule) (97 atoms): 2,931 s on 16 vCPUs (Intel Xeon)."]}